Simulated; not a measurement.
{"film": "amorphous InGaZnO₄ (cooled at 3 K/ps)", "defect": "an oxygen vacancy", "method": "Plane-wave PAW DFT in VASP 6.6.1, with the potentials In_d, Ga_d_GW, Zn, O and H, at 450 eV, in a periodic amorphous cell of about 72 metal atoms, made self-consistent at the one k-point (¼, ¼, ¼). Each run begins with a rough one in PBEsol, which in a charged cell gives a BRMIX warning, as it starts from neutral atoms. Every run is a single point at a structure that r²SCAN relaxed in our DFT code, in a cell that a learned potential had quenched. A defect's structure is a minimum from a search about one site. It needn't be the lowest there, nor its charge the stable one. The cell has one defect for about 100 O, and a uniform background cancels any charge. Its O are matched to the perfect film's by the least movement, which also names any vacant site, and a distance from the defect is from the nearest of that site and its H. r²SCAN and LAK are meta-GGAs, and HSE06 is a screened hybrid. A quadrupole coupling, as NMR sees it, is C_Q = eQV_zz/h, where V_zz is the largest principal value in size of the electric field gradient at the nucleus, with the atoms at rest and no spin. η is that tensor's asymmetry, from 0 to 1, and near 1 the sign of C_Q means little. Q is 2.85783 for ²H, −25.58 for ¹⁷O, 772 for ¹¹⁵In, 107 for ⁷¹Ga and 122 for ⁶⁷Zn, in mb (Pyykkö, Mol. Phys. 116, 1328, 2018), the last good to 8%. The cores are frozen, so their polarisation is left out. The atoms described are any H, any hydroxyl's O, the nearest metal to any H on metal and, where electrons are trapped, the nearby metal or pair of metals whose spheres gain most s electrons in r²SCAN. Beside an H, those must also match the metals that hold the electrons in our DFT code. If that leaves no O or no metal, the most changed one is added, which is that within 4 Å whose 1s level the defect moves most, up or down. In, Ga and Zn count as bonded to O within 2.65, 2.35 and 2.5 Å, and to H within 2.45, 2.2 and 2.25, and H to O within 1.3.", "film's_making": "The film is modelled by 8 cubic, periodic and stoichiometric cells of 168 atoms, with no surface and no hydrogen of their own. A learned potential cooled each from a melt, at 3 K/ps from 1,900 to 700 K, at no pressure. r²SCAN relaxed the cells to zero pressure, though a cube keeps a shear stress of about 1 GPa, and aged them: it put a vacancy (neutral, and +2) or a proton at each O, or a hydride beside each metal atom, relaxed, undid that and relaxed again, and kept any form that was over 0.04 eV lower with no O–O or metal–metal bond. A wider search can still find lower ones. A sputtered or ALD film isn't made so, and its structure may differ.", "known_errors": "Against PySCF's r²SCAN with all electrons in 11 small molecules, the gradients at In, Ga and Zn were on average 10 to 12% too small with the usual potentials, and 2 to 4% with semicore ones, which free the next s and p shells. With either they were about 4% too small at O, and 3% too large at H. In four cells of amorphous InGaZnO₄, semicore potentials raised In's by 10%, Ga's by 9% and Zn's by 4%. No value here is corrected for that. In five defects' cells with the usual potentials, a cutoff of 600 eV or four k-points moved an element's in r²SCAN by under 1% on average. No larger cell was tried, and no second code has repeated a film.", "lab_check": "Against seven measured couplings of Zn, Ga and O in crystalline oxides and hydroxides, r²SCAN's median miss was 20%, which misses our bar of 15%, LAK's 20% and HSE06's 18%. r²SCAN's were 20 to 26% too small at three Ga, 43% at the one Zn, and up to 17% too large at three O. With semicore potentials, which we tried afterwards, its median miss was 18%. We found none at In or H, or in a film.", "series": "Quadrupole couplings: oxygen vacancies in amorphous InGaZnO₄ (cooled at 3 K/ps)", "cell": {"name": "cell 3, site 85", "atoms_with_no_defect": "In24 Ga24 Zn24 O96", "side_Å": 12.85, "film's_density_g/cm³": 5.88}, "charge": "+2", "metals_about_the_vacant_site_in_the_perfect_film": "Ga2Zn2", "atoms_within_4_Å_of_the_defect_or_described_below,_by_their_numbers_in_this_cell,_xyz_in_Å": "the vacant site: 0.00 0.00 0.00; O 101: 0.40 1.15 1.51; Ga 46: 1.50 1.52 0.12; Zn 64: -0.51 0.14 -2.09; O 118: 1.23 1.08 -1.62; Zn 52: -0.17 -2.29 -0.31; Ga 42: 0.30 -0.53 2.25; O 159: 0.89 -1.98 1.29; O 109: -1.62 -1.41 -1.40; O 100: -1.53 -0.44 2.39; O 88: 3.07 0.53 0.33; O 94: 1.50 -2.44 -1.32; O 150: -1.17 2.00 -2.29; In 6: -1.74 1.65 2.46; O 119: -1.97 2.83 0.85; O 98: 1.31 3.33 -0.10; O 115: -3.57 0.45 -0.11; In 13: 2.97 -2.04 0.13; O 104: 0.51 -0.55 -3.58; Ga 47: -3.40 -1.19 -0.90; In 16: -2.80 2.32 -0.96; O 126: 1.69 -0.34 3.46; In 3: 0.72 3.14 -2.30", "about_this_form": ["A wider search in r²SCAN has since found a lower form at this site and charge."], "nuclei": [{"nucleus": "¹⁷O of atom 118", "is": "the most changed O within 4 Å", "neighbours_(and_how_many_O_each_metal_has)": "Ga at 1.82 Å (4 O), Zn at 1.98 Å (5 O), Zn at 2.03 Å (4 O), In at 2.24 Å (6 O)", "from_the_defect_Å": 2.3, "in_the_perfect_film": "Ga at 1.86 Å (5 O), Zn at 1.88 Å (5 O), In at 2.10 Å (6 O), Zn at 2.15 Å (5 O)", "moved_from_there_Å": 0.44, "in_the_perfect_film_in_r²SCAN": {"C_Q_MHz": 2.83, "η": 0.89}, "C_Q_MHz": {"r²SCAN": -2.66, "LAK": -2.57, "HSE06": -2.7}, "η": {"r²SCAN": 0.92, "LAK": 0.92, "HSE06": 0.92}}, {"nucleus": "⁶⁷Zn of atom 64", "is": "the most changed metal within 4 Å", "neighbours": "O at 1.93, 1.99, 2.02 and 2.03 Å; nearest metal Zn at 3.03 Å", "from_the_defect_Å": 2.16, "in_the_perfect_film": "O at 1.92, 1.98, 2.04, 2.15 and 2.38 Å; nearest metal Zn at 2.78 Å", "moved_from_there_Å": 0.3, "in_the_perfect_film_in_r²SCAN": {"C_Q_MHz": -22.0, "η": 0.63}, "C_Q_MHz": {"r²SCAN": 23.6, "LAK": 24.1, "HSE06": 23.8}, "η": {"r²SCAN": 0.33, "LAK": 0.32, "HSE06": 0.32}}], "other_atoms_within_4_Å": {"columns": "the atom (and its neighbours), its distance from the defect in Å, C_Q in MHz in the perfect film in r²SCAN, the same here in r²SCAN, LAK and HSE06, and η here in r²SCAN", "rows": ["O 101 (InGa2, was Ga2Zn) 1.94 -1.79 3.91 3.62 4.15 0.91", "Ga 46 (4 O, was 5 O) 2.14 18.0 21.6 21.5 22.4 0.40", "Zn 52 (4 O, was 5 O) 2.32 14.4 -16.6 -16.9 -17.2 0.92", "Ga 42 (4 O, was 5 O) 2.33 12.1 19.4 19.4 20.2 0.56", "O 159 (InGaZn2) 2.52 2.22 1.08 1.03 1.15 0.35", "O 109 (InGaZn2) 2.56 -3.44 -3.90 -3.64 -4.05 0.78", "O 100 (In2Ga) 2.87 5.98 4.59 4.20 4.85 0.32", "O 88 (In2GaZn) 3.13 2.85 -3.00 -2.81 -3.16 0.24", "O 94 (InGaZn) 3.16 4.92 4.90 4.60 5.08 0.60", "O 150 (In2Zn2) 3.26 -1.66 2.06 2.03 2.15 0.95", "In 6 (5 O, was 4 O) 3.44 297 -266 -263 -281 0.77", "O 119 (In2Zn) 3.55 5.61 5.43 5.03 5.69 0.46", "O 98 (InGa2) 3.58 4.95 5.22 4.85 5.47 0.56", "O 115 (InGa2) 3.60 5.47 5.14 4.82 5.33 0.13", "In 13 (6 O) 3.61 198 216 215 228 0.99", "O 104 (InZn3) 3.66 2.50 1.37 1.25 1.47 0.64", "Ga 47 (4 O) 3.72 18.8 17.3 17.4 18.1 0.50", "In 16 (5 O) 3.76 -255 -277 -275 -295 0.57", "O 126 (InGaZn2, was InGaZn) 3.87 3.42 3.00 -2.82 -3.12 0.99", "In 3 (6 O) 3.96 -200 163 160 172 0.97"]}, "run_times": ["r²SCAN ground state, with core levels and field gradients, in VASP, 2 runs (167 to 168 atoms): 751 to 847 s each on 16 vCPUs (AMD EPYC).", "LAK ground state, with core levels and field gradients, in VASP (167 atoms): 632 s on 16 vCPUs (Intel Xeon).", "HSE06 ground state, with core levels and field gradients, in VASP (167 atoms): 4,962 s on 16 vCPUs (AMD EPYC)."]}